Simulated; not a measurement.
{"formula": "LiHgOCl", "space_group": "Pmma", "property": "band gap", "method": {"name": "HSE06, without phonons or spin–orbit coupling, but for the values that name the coupling", "program": "dft", "known_error": "In our tests on 150 semiconductors to which it gave 1 to 4 eV, HSE06 missed the measured gap by 0.3 eV on average, and was up to about 1 eV too narrow in ionic ones."}, "notes": ["The change that spin–orbit coupling makes to the gap is from HSE06 made self-consistent with it."], "values": {"band_gap_eV": 3.15, "gap_type": "direct", "valence_top_at": "Γ", "conduction_bottom_at": "Γ", "least_direct_gap_eV": 3.15, "band_gap_with_spin_orbit_eV": 3.11, "least_direct_gap_with_spin_orbit_eV": 3.11}, "structure": {"cell": {"a": 9.208, "b": 3.53, "c": 8.785}, "sites": [["Li", "4i", 0.0607, 0, 0.2936], ["Hg", "2b", 0, 0.5, 0], ["Hg", "2f", 0.25, 0.5, 0.7411], ["O", "4j", 0.0284, 0.5, 0.766], ["Cl", "2e", 0.25, 0, 0.0779], ["Cl", "2e", 0.25, 0, 0.4794]], "relaxed_in": "r²SCAN+rVV10", "starting_structure": "a calculated one, made by putting other elements into a structure from the Materials Project or the Crystallography Open Database and relaxing it with the learned potential PET-OMat"}, "ground_state": {"method": "r²SCAN+rVV10", "program": "dft", "energy_above_hull_meV_per_atom": 23, "band_gap_eV": 2.26, "band_gap_with_spin_orbit_eV": 2.21, "magnetic_order": "none"}, "run_times": {"this_property": ["HSE06 single point, 2 runs (16 atoms): 7 s (12 k-points) and 14 s (32 k-points) on 16 vCPUs (AMD EPYC).", "HSE06+SOC single point (16 atoms, 12 k-points): 33 s on 16 vCPUs (AMD EPYC).", "Together these used 14 vCPU-minutes."]}}